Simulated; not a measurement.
{"formula": "SrNiN3", "space_group": "C2/m", "property": "orbital make-up of the electronic states", "method": {"name": "r²SCAN, with Löwdin's projections of the states", "program": "our DFT code", "known_error": "In our tests on 61 crystals, our DFT code and VASP agreed within 0.05 eV on a centre and 1 point on a share nine times in ten, but another choice of orbitals often changes a share by 10 to 60% of itself, and typically moves a centre by 0.1 eV, or by 0.3 for an early metal's d and 0.7 for a metal's p."}, "notes": ["Our DFT code projects the states on free atoms' orbitals, made orthogonal by Löwdin's method, and our own script averages over energy, so counts and shares are approximate.", "A shell's centre is the mean energy of the middle 80% of its filled states, over all its element's atoms, and its marks are the means around their 10% and 90% points. Its count includes its share of the bonds, so a formally empty shell has one too.", "What a shell has below the lowest energy that is counted, as in the 2s bands of N, O and F, is left out, so its count can be short.", "Energies are from the valence-band top, and states are counted down to −12 eV. A shell may have gaps between its marks, so its centre is a mean and needn't be a level. Weight in a distant band can pull a mark far out, and the centre too.", "The shares of the highest filled and the lowest empty state are means over any states that are degenerate with them. Those within 0.3 eV can differ, since a flatter band nearby can outweigh that state.", "The rest of the states lies in shells that aren't named, such as most elements' outer s, or in no orbital, as between the atoms. Most metals' empty p shells aren't projected on, so their neighbours' counts and shares take in part of that weight.", "The empty d shell of Sr is projected on for the shares, and not for the counts.", "The d shell of Sr is wide enough to take in part of the neighbours' states, so its weight in the filled states can be too high."], "structure": {"cell": {"a": 11.387, "b": 4.079, "c": 7.509, "beta": 103.59}, "sites": [["Sr", "4i", 0.1753, 0, 0.3049], ["Ni", "4i", 0.4617, 0, 0.3515], ["N", "4i", 0.3531, 0, 0.9717], ["N", "4i", 0.375, 0, 0.5314], ["N", "4i", 0.3955, 0, 0.1268]], "relaxed_in": "r²SCAN", "starting_structure": "a calculated one from the Alexandria database"}, "values": {"filled_shells": {"Ni 3d": {"electrons_per_atom": 8.4, "centre_eV": -2.79, "lower_mark_eV": -4.7, "upper_mark_eV": -1.3}, "N 2p": {"electrons_per_atom": 3.5, "centre_eV": -5.44, "lower_mark_eV": -8.5, "upper_mark_eV": -0.9}}, "shares_within_0.3_eV_of_the_valence_band_top_percent": {"N 2p": 50, "Ni 3d": 39, "Sr 4d": 8, "the rest": 3}, "shares_within_0.3_eV_of_the_conduction_band_bottom_percent": {"Ni 3d": 49, "N 2p": 35, "Sr 4d": 9, "the rest": 6}, "shares_of_the_highest_filled_state_percent": {"N 2p": 50, "Ni 3d": 40, "Sr 4d": 9, "the rest": 1}, "shares_of_the_lowest_empty_state_percent": {"Ni 3d": 53, "N 2p": 27, "Sr 4d": 12, "the rest": 8}}, "ground_state": {"method": "r²SCAN", "program": "our DFT code", "energy_above_hull_meV_per_atom": 58, "magnetic_order": "none"}, "notes_on_the_results": {"notes": ["The remaining notes are on the crystal's structure and ground state.", "At its size, the gap in r²SCAN is typically 20 to 40% too narrow, by our tests, and can be under half the real one."]}, "run_times": {"this_property": ["Our DFT code, r²SCAN single point with density of states, 2 runs (10 atoms, 256 k-points, 1,800-point k-mesh for the density of states): 27 to 28 s each on 16 vCPUs (AMD EPYC).", "Of these, the runs added for the analysis of the shells (methods run: r²SCAN) used 7.5 vCPU-minutes.", "Of these, the runs added for the analysis of the band edges (methods run: r²SCAN) used 7.2 vCPU-minutes.", "A calculation may also rest on runs that weren't added for it."]}}